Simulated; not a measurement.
{"formula": "V4O7", "space_group": "P-1", "property": "refractive index and optical absorption", "method": {"name": "r²SCAN+U by independent particles, moved to HSE06's gap, without excitons, local fields, phonons or spin–orbit coupling", "program": "dft", "known_error": "We have no test on magnets, and in our tests on 54 other crystals with direct gaps over 1.2 eV, it missed the refractive index measured below the gap by 3% on average."}, "notes": ["HSE06 can hold up moments and open a false gap in a compound that is really a metal, as many with one d electron or a mixed valence are.", "The onsets share the error of HSE06's gap. In our tests on seven magnetic oxides of Ti or V, HSE06's gap was 0.9 to 2.2 eV wider than the measured one.", "Coordinates of k are in the reciprocal axes of the conventional cell.", "The remaining notes are on the crystal's structure and ground state.", "In our tests on oxides, the gap in r²SCAN with a U missed measured ones by 0.5 eV on average, and was about as often too wide as too narrow.", "r²SCAN+U can choose the wrong magnetic order, or give one to a crystal that really has none."], "caution": "Some of these results are doubtful; see the notes after them.", "values": {"refractive_index_at_long_wavelengths": 2.78, "electronic_permittivity": 7.71, "refractive_index_at_589_nm": 3.43, "refractive_index_at_589_nm_by_polarisation": {"at 7° from c": 3.06, "at 51° from b": 3.28, "at 46° from a": 3.94}, "birefringence_at_long_wavelengths": 0.482, "birefringence_at_589_nm": 0.884, "abbe_number": null, "onset_of_direct_absorption_at_1_per_μm_eV": 1.69, "onset_above_band_gap_eV": 0.13, "onset_of_direct_absorption_at_10_per_μm_eV": 1.85, "direct_absorption_at_589_nm_per_μm": 20, "efficiency_of_an_ideal_solar_cell_0.5_μm_thick_by_direct_absorption_percent": 26.7}, "structure": {"cell": {"a": 5.553, "b": 6.854, "c": 6.966, "alpha": 63.31, "beta": 71.54, "gamma": 76.48}, "sites": [["V", "2i", 0.193, 0.0972, 0.2565], ["V", "2i", 0.1868, 0.102, 0.7542], ["V", "2i", 0.2754, 0.6319, 0.5925], ["V", "2i", 0.2776, 0.6259, 0.0893], ["O", "2i", 0.03, 0.1689, 0.0155], ["O", "2i", 0.0852, 0.4001, 0.2513], ["O", "2i", 0.1656, 0.7726, 0.302], ["O", "2i", 0.2008, 0.944, 0.5727], ["O", "2i", 0.3576, 0.3294, 0.5929], ["O", "2i", 0.4041, 0.525, 0.8496], ["O", "2i", 0.4528, 0.8902, 0.8708]], "relaxed_in": "r²SCAN+U (U = 1 eV on V)", "starting_structure": "a measured one from the Crystallography Open Database"}, "ground_state": {"method": "r²SCAN+U", "program": "dft", "energy_above_hull_meV_per_atom": 0, "magnetic_order": "ferromagnetic"}, "notes_on_the_results": {"notes": ["Every transition is moved up by 1.25 eV, which makes the least direct gap 1.65 eV, as in HSE06. The band gap in HSE06 is 1.56 eV, and without phonons nothing is absorbed between the two.", "The transition across r²SCAN+U's least direct gap, at the zone-boundary point k = (0, 0, 0.5), is forbidden or nearly so: its Kane energy 2|p|²/m is under 0.01 eV. No transition at that point up to 3.0 eV higher has a mean Kane energy of 1 eV.", "Some polarisation reaches 1 per μm at 1.67 eV, and at 1.81 eV all of them do, a spread of 0.13 eV.", "Up to 9 eV, the mean ε₂, smoothed, has peaks of 7.9 at 2.5 eV and 5.9 at 5.7 eV.", "Light of 589 nm lies above the direct gap, so the index there is the real part of a complex one, which we haven't tested and which can change fast with the wavelength. The mean index doesn't rise from 656 nm to 486, where it is 3.47 and 2.84, so it has no Abbe number.", "Sunlight (AM1.5G) offers 26.9 mA/cm² above the band gap of 1.56 eV, of which a film 500 nm thick on a mirror, with no reflection at its front, absorbs 23.0. With only the radiative loss of a perfect absorber with that gap, a film's efficiency would be 26.7%. That is as uncertain as the absorption near the edge.", "The shift exceeds the gap that it corrects, so the strength of the absorption near the edge is uncertain. Where that absorption is strong, the index is uncertain too, even at long wavelengths. In a magnet one shift for all transitions is crude, and those within an ion's own shell, which colour many such crystals, are missing.", "The remaining notes are on the crystal's structure and ground state.", "Learned potentials relaxed some other structures of this formula and put them higher, and DFT didn't calculate them, so one may still be lower."]}, "run_times": {"this_property": ["HSE06 single point with band energies (22 atoms, 36 k-points, bands at 2 k-points, spin-polarised): 8.3 min on 16 vCPUs (Intel Xeon).", "r²SCAN+U single point with independent-particle optics, 2 runs (22 atoms, 288 k-points, spin-polarised): 2.1 min (1 k-point for the optics, 65 empty bands) and 23 min (95 empty bands) on 16 vCPUs (AMD EPYC).", "Together these used 8.8 vCPU-hours."]}}